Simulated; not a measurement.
{"title": "Selective deposition: a molecule's loss from a full layer of hexyne [3-hexyne] on bare Pt(111), by H₂ [hydrogen]", "notation": "A star marks what is bound to the surface. Where an atom or a bond is called the face's, it may be the layer's.", "scope": "Only a few sorts of loss were searched, and “the by-product” is whatever leaves the layer. The co-reactant has to react within the layer. Any that splits elsewhere on the metal and diffuses in is left out. No other isomer of what leaves was searched.", "series": [{"series": "Selective deposition: a molecule's loss from a layer of hexyne [3-hexyne] on each surface, by H₂ [hydrogen]", "what_changes": "the surface"}, {"series": "Selective deposition: a molecule's loss from a layer of each inhibitor on bare Pt(111), by H₂ [hydrogen]", "what_changes": "the inhibitor"}, {"series": "Selective deposition: a molecule's loss from a layer of hexyne [3-hexyne] on bare Pt(111), by each co-reactant", "what_changes": "the co-reactant"}], "method": {"slab": "The slab was cut from the bulk crystal, with 4 atomic layers. The lowest 2 are held at the bulk's places. Its pattern was then repeated in a wider cell. It carries a layer of C₆H₉ from hexyne, held by C–Pt bonds (hexyne → C₆H₉* + ½ H₂), with 5 in the cell, or 3.0 per nm². Learned potentials proposed that packing, and it's full by our own criterion. For each sort of loss up to three molecules were tried, from the half that the potential finds better held (or the nearest pairs, for a disulfide), and the easiest is given. A weaker one may go sooner, and the last ones later. For this record DFT relaxed all but the 50 held atoms of the slab's 175 (Pt₁₀₀C₃₀H₄₅), in a periodic cell of 13.88 by 13.88 Å at 120° (1.67 nm²) that is 27.5 Å high.", "dft": "Plane-wave PAW DFT, with a cutoff of 570 eV (around which the plane waves fade out), a 2×2 mesh of k-points shifted from Γ by 0.5 and 0.5 of a step, Gaussian smearing of 0.2 eV and a dipole correction. Each gas is one molecule in a box, at the same cutoff. Structures were converged on r²SCAN+rVV10's own forces, to 0.03 eV/Å unless a doubt says otherwise, by our optimiser, in which a learned potential only chooses the next point. Each energy is then a single point with a search for lower electronic states, magnetic ones included. The values in optB88-vdW, rev-vdW-DF2 and RPBE are such single points on r²SCAN+rVV10's structures, and not those methods' own minima or saddles. RPBE has no dispersion term, so can put a state that dispersion binds, as it does a large adsorbed molecule, far too high.", "search_for_poses": "The bound state is the lowest unreacted one that the searches for reactions met, so only places near the reacting sites were tried.", "search_for_reactions": "The sorts of reaction were chosen by rule, from the molecule's groups and the face's sites. Each was searched with the potential PET-MAD (PET-MAD-S 1.6, learned from r²SCAN without spin), with D3(BJ) added, from many docked starts at a few sites of each kind, by climbing from half-made bonds and by driving them. DFT followed the likeliest paths of the likeliest sorts, going by their tops and by how firmly their products are held. A product is its own path's, and a lower one may lie at another site. A saddle has a negative curvature in DFT, and was followed down on both sides. No barrier was searched for between the gas, the bound state and a path's own start. A lower path, or another reaction altogether, may exist.", "warnings": "The optimiser's points go through the program's interface for dynamics, which can warn of a trajectory's energy whenever the search jumps to an unrelated structure. A real change of electronic state at a given structure shows against its single point, and is then listed as a doubt.", "states": "All of these are r²SCAN+rVV10's, unless a key names another method. An atom's number is its place in the cell, and a bonded neighbour is any atom within about 1.3 times the sum of the covalent radii, which at a saddle can be a mere contact. Energies count from the surface before the step, with any arriving gas far away. An imaginary wavenumber is from DFT's curvature along a direction that the optimiser's model gave, so its size is a lower limit. Where a molecule has no bound empty level, its LUMO is a state of its box. The dipole is the whole cell's, and is positive where its positive end is on top. Lists of vibrations hold the other atoms still, and so can give a smaller imaginary one. Positions are those of the molecule and the atoms that hold it, with the vacuum along +z."}, "known_errors": ["This method's transition states missed our check against measurements: r²SCAN+rVV10 put 18 of 19, mostly of small molecules on silicon and metals, lower against the gas than experiments do, and was off by 0.38 eV on average (76% of their mean size, or 3.7 decades in a rate at 250 °C), and rev-vdW-DF2 by 0.30 eV (59%). A second check judged r²SCAN+rVV10's mean errors by pass marks that we fixed beforehand. Its measurements are mostly of small molecules, and its desorptions mostly of weakly bound ones, near 200 K. The 55 free-energy barriers to desorption from metals were 22% off, mostly too high, which passes, but is no better than guessing one value for all (rev-vdW-DF2 was 30% off, mostly too low, and misses). Without Au and Ag r²SCAN+rVV10's error is 32%, which would miss. The 31 on bare oxides and graphite were 18% off, which passes (rev-vdW-DF2 was 29% off, and misses). The 20 prefactors of desorption were 1.5 decades off, mostly too high, which only just passes, but is no better than guessing one value for all. The 16 free-energy barriers to a first reaction on metals were 26% off, mostly too low, which misses (rev-vdW-DF2 was 26% off, mostly too low, and misses). The 14 free-energy barriers to a layer's decomposition on metals were 51% off, mostly too high, which misses, and is no better than guessing one value for all (rev-vdW-DF2 was 50% off, and misses). The worst was four times too high, in a perfect layer that left its fragments no free site, and 3 more layers gave no value. The 10 chances that a precursor reacts at a collision were 4.2 decades off, too high in 8, which misses, and is no better than guessing one value for all (rev-vdW-DF2 was 4.0 decades off, too high in 8, and misses). About half of those references are our estimates from the dose that saturates a face, whereas the calculation is for its best site. The 12 chances that H₂ or CH₄ reacts at a collision with a metal were 1.6 decades off, too high in 12, which passes (rev-vdW-DF2 was 1.0 decades off, too high in 10, and passes). The 43 full layers' densities were 27% off, which misses. On metals the outcome was right for 42 of 43 molecules that react on heating, and 18 of 27 that leave whole, which misses. Another 5 of its slowest cases hadn't ended. No rate was checked for a precursor of Mo, Ru or Hf, on a native oxide, or for any precursor on a layer.", "Outside the rates, energies are electronic ones, extrapolated to no smearing, with no zero-point, thermal or entropy terms and no spin–orbit coupling. They hold for this slab and coverage, and the slab's size wasn't varied for this case.", "The layer is one small, perfect patch, and its neighbours' rearranging adds noise to every energy. A molecule beside a gap, a step or an earlier loss may go much sooner. One that has made further bonds to the face or to its neighbours, which this layer leaves out, may go much later.", "These are calculated steps on ideal slabs, and no forecast of whether or where a film grows, even where the methods agree. A rule that we built on such steps called 22 of 50 published cases of selective deposition rightly (44%), where always saying “no selectivity” gets 25."], "doubts": ["Some of these results are doubtful; see the notes after them."], "binding": {"value": {"quantity": "adsorption energy, which is negative where it binds. With its sign turned it's the barrier to desorption, if none lies in the way of adsorption", "eV": {"r²SCAN+rVV10": -0.07, "optB88-vdW": -0.1, "rev-vdW-DF2": -0.08, "RPBE": 0.03}, "agreement": "The slab's 3 methods with dispersion agree on the sign, and span 0.03 eV, about a value near zero."}, "held_by": "no bond or hydrogen bond, going by distances", "shortest_distances_Å": {"its H to the face's H": 2.5}, "states": {"the surface alone": {"bonded_neighbours_Å": {"C106": "H114 1.09, H115 1.10, C105 1.52, Pt83 2.06", "H115": "C106 1.10"}, "bader_charges_e": {"C106": -0.05, "H115": 0.0}, "work_function_eV": 3.57, "dipole_e_Å": 2.1}, "the free molecule": {"bonded_neighbours_Å": {"H176": "H177 0.74", "H177": "H176 0.74"}, "bader_charges_e": {"H176": 0.0, "H177": 0.0}, "homo_lumo_gap_eV": {"r²SCAN+rVV10": 10.91}}, "the bound molecule": {"bonded_neighbours_Å": {"C106": "H114 1.09, H115 1.10, C105 1.52, Pt83 2.06", "H115": "C106 1.10", "H176": "H177 0.74", "H177": "H176 0.74"}, "bader_charges_e": {"C106": -0.05, "H115": 0.0, "H176": -0.01, "H177": 0.01, "sum over the atoms from the gas": 0.0}, "work_function_eV": 3.57, "dipole_e_Å": 2.09}}, "vibrations": {"method": "r²SCAN+rVV10, harmonic, with imaginary wavenumbers written as negative", "moving_atoms": "H2", "zero_point_energy_less_the_reactants_eV": 0.04, "wavenumbers_per_cm": [4386, 167, 153, 133, 107, 90]}, "positions_Å": "Pt83 -1.38 13.59 12.95; C105 -1.43 15.02 15.51; C106 -0.89 13.71 14.95; H114 -1.27 12.84 15.47; H115 0.20 13.70 15.01; H176 1.07 12.00 17.59; H177 0.77 12.22 16.95"}, "reactions": [{"sort": "the group's replacement by the co-reactant", "equation": "C₆H₉* + H₂ → hexyne + H*", "reacting_bonds": {"where_the_path's_search_began": "at a Pt atom bonded to one C and nine Pt, for the second molecule that was tried", "bonds_to_form": ["H177–C121"], "bonds_to_break": ["H176–H177"], "pairs_that_the_search_drew_together": ["H176–Pt91"], "bonds_free_to_break_or_stay": ["C118–Pt92", "C118–Pt96", "C119–Pt92", "C119–Pt95", "C121–Pt91"]}, "outcome": "Two saddles were found on the path.", "values": [{"quantity": "barrier, from the bound molecule to the highest saddle", "eV": {"r²SCAN+rVV10": 0.55, "optB88-vdW": 0.86, "rev-vdW-DF2": 0.68, "RPBE": 0.92}, "agreement": "The slab's 3 methods with dispersion span 0.31 eV, or 56% of r²SCAN+rVV10's value."}, {"quantity": "energy of the highest saddle, from the reactants apart", "eV": {"r²SCAN+rVV10": 0.49, "optB88-vdW": 0.76, "rev-vdW-DF2": 0.61, "RPBE": 0.96}, "agreement": "The slab's 3 methods with dispersion agree on the sign, and span 0.27 eV, or 55% of r²SCAN+rVV10's value. RPBE, without dispersion, has the same sign as r²SCAN+rVV10."}, {"quantity": "largest rise to a saddle on the path itself, between the two states that give it in r²SCAN+rVV10", "definition": "The energy of saddle 2 less that of intermediate 1. It's the path's largest rise from a minimum to a later saddle.", "eV": {"r²SCAN+rVV10": 0.82, "optB88-vdW": 0.82, "rev-vdW-DF2": 0.77, "RPBE": 0.73}, "agreement": "The slab's 3 methods with dispersion span 0.05 eV, or 6% of r²SCAN+rVV10's value."}, {"quantity": "reaction energy with all the products on the surface, from the reactants apart", "eV": {"r²SCAN+rVV10": -0.84, "optB88-vdW": -0.74, "rev-vdW-DF2": -0.72, "RPBE": -0.56}, "agreement": "The slab's 3 methods with dispersion agree on the sign, and span 0.12 eV, or 14% of r²SCAN+rVV10's value. RPBE, without dispersion, has the same sign as r²SCAN+rVV10."}, {"quantity": "reaction energy with the by-product in the gas, from the reactants apart", "eV": {"r²SCAN+rVV10": 1.59, "optB88-vdW": 1.25, "rev-vdW-DF2": 1.3, "RPBE": -0.86}, "agreement": "The slab's 3 methods with dispersion agree on the sign, and span 0.34 eV, or 21% of r²SCAN+rVV10's value. RPBE, without dispersion, has the opposite sign to r²SCAN+rVV10."}, {"quantity": "desorption energy of the by-product, which includes the surface's relaxation afterwards, with no barrier searched for", "eV": {"r²SCAN+rVV10": 2.43, "optB88-vdW": 2.0, "rev-vdW-DF2": 2.02, "RPBE": -0.3}, "agreement": "The slab's 3 methods with dispersion agree on the sign, and span 0.43 eV, or 18% of r²SCAN+rVV10's value. RPBE, without dispersion, has the opposite sign to r²SCAN+rVV10."}], "states": [{"state": "the path's start", "is": "a minimum", "energy_eV": -0.07, "lengths_Å": {"H177–C121": 3.54, "H176–H177": 0.74, "H176–Pt91": 5.57, "C118–Pt92": 2.24, "C118–Pt96": 2.0, "C119–Pt92": 2.17, "C119–Pt95": 2.01, "C121–Pt91": 2.07}, "bonded_neighbours_Å": {"Pt91": "C121 2.07, 9 Pt at 2.71 to 2.94", "Pt92": "C119 2.17, C118 2.24, 9 Pt at 2.70 to 2.92", "Pt95": "C119 2.01, 9 Pt at 2.71 to 2.88", "Pt96": "C118 2.00, 9 Pt at 2.69 to 2.90", "C118": "C119 1.39, C117 1.51, Pt96 2.00, Pt92 2.24", "C119": "C118 1.39, C120 1.50, Pt95 2.01, Pt92 2.17", "C121": "H130 1.09, H129 1.09, C120 1.53, Pt91 2.07", "H176": "H177 0.74", "H177": "H176 0.74"}, "bader_charges_e": {"Pt91": 0.1, "Pt92": 0.07, "Pt95": 0.09, "Pt96": 0.09, "C118": -0.14, "C119": -0.15, "C121": -0.05, "H176": -0.01, "H177": 0.01, "sum over the atoms from the gas": 0.0}, "work_function_eV": 3.57, "dipole_e_Å": 2.09}, {"state": "saddle 1", "is": "a saddle", "energy_eV": 0.49, "lengths_Å": {"H177–C121": 2.74, "H176–H177": 0.78, "H176–Pt91": 3.47, "C118–Pt92": 2.23, "C118–Pt96": 2.0, "C119–Pt92": 2.17, "C119–Pt95": 2.01, "C121–Pt91": 2.06}, "angles_deg": {"H176–H177–C121": 81, "Pt91–C121–H177": 87}, "imaginary_wavenumber_per_cm": 473, "bonded_neighbours_Å": {"Pt91": "C121 2.06, 9 Pt at 2.70 to 2.92", "Pt92": "C119 2.17, C118 2.23, 9 Pt at 2.73 to 2.90", "Pt95": "C119 2.01, 9 Pt at 2.71 to 2.88", "Pt96": "C118 2.00, 9 Pt at 2.69 to 2.90", "C118": "C119 1.40, C117 1.51, Pt96 2.00, Pt92 2.23", "C119": "C118 1.40, C120 1.50, Pt95 2.01, Pt92 2.17", "C121": "H130 1.08, H129 1.09, C120 1.53, Pt91 2.06", "H176": "H177 0.78", "H177": "H176 0.78"}, "bader_charges_e": {"Pt91": 0.1, "Pt92": 0.06, "Pt95": 0.09, "Pt96": 0.09, "C118": -0.14, "C119": -0.15, "C121": -0.05, "H176": -0.02, "H177": 0.03}, "work_function_eV": 3.54, "dipole_e_Å": 2.13}, {"state": "intermediate 1", "is": "a minimum", "energy_eV": -0.38, "lengths_Å": {"H177–C121": 3.7, "H176–H177": 2.69, "H176–Pt91": 3.16, "C118–Pt92": 2.25, "C118–Pt96": 1.99, "C119–Pt92": 2.2, "C119–Pt95": 2.0, "C121–Pt91": 2.07}, "bonded_neighbours_Å": {"Pt91": "C121 2.07, 9 Pt at 2.70 to 2.96", "Pt92": "H177 1.80, C119 2.20, C118 2.25, 9 Pt at 2.76 to 2.96", "Pt95": "C119 2.00, 9 Pt at 2.71 to 2.88", "Pt96": "C118 1.99, 9 Pt at 2.70 to 2.90", "C118": "C119 1.39, C117 1.51, Pt96 1.99, Pt92 2.25", "C119": "C118 1.39, C120 1.49, Pt95 2.00, Pt92 2.20", "C121": "H130 1.09, H129 1.09, C120 1.53, Pt91 2.07", "H176": "Pt87 1.54", "H177": "Pt88 1.68, Pt92 1.80"}, "bader_charges_e": {"Pt91": 0.11, "Pt92": 0.12, "Pt95": 0.09, "Pt96": 0.09, "C118": -0.14, "C119": -0.14, "C121": -0.04, "H176": -0.01, "H177": -0.03}, "work_function_eV": 3.55, "dipole_e_Å": 2.12, "other_bonds_since_the_reactants": "Pt87–H176, Pt88–H177 and Pt92–H177 formed"}, {"state": "saddle 2", "is": "a saddle", "energy_eV": 0.44, "lengths_Å": {"H177–C121": 1.48, "H176–H177": 1.83, "H176–Pt91": 3.39, "C118–Pt92": 2.23, "C118–Pt96": 2.0, "C119–Pt92": 2.18, "C119–Pt95": 2.01, "C121–Pt91": 2.23}, "angles_deg": {"H176–H177–C121": 119, "Pt91–C121–H177": 49}, "imaginary_wavenumber_per_cm": 878, "bonded_neighbours_Å": {"Pt91": "H177 1.68, C121 2.23, 9 Pt at 2.69 to 2.92", "Pt92": "C119 2.18, C118 2.23, 9 Pt at 2.72 to 2.92", "Pt95": "C119 2.01, 9 Pt at 2.72 to 2.89", "Pt96": "C118 2.00, 9 Pt at 2.69 to 2.89", "C118": "C119 1.40, C117 1.51, Pt96 2.00, Pt92 2.23", "C119": "C118 1.40, C120 1.50, Pt95 2.01, Pt92 2.18", "C121": "H130 1.08, H129 1.09, C120 1.52, Pt91 2.23", "H176": "Pt87 1.54", "H177": "Pt91 1.68, Pt87 1.94"}, "bader_charges_e": {"Pt91": 0.08, "Pt92": 0.08, "Pt95": 0.09, "Pt96": 0.09, "C118": -0.14, "C119": -0.15, "C121": -0.13, "H176": -0.01, "H177": 0.12}, "work_function_eV": 3.47, "dipole_e_Å": 2.18, "other_bonds_since_the_reactants": "Pt87–H176 and Pt87–H177 formed"}, {"state": "the path's end", "is": "a minimum", "energy_eV": -0.84, "lengths_Å": {"H177–C121": 1.09, "H176–H177": 2.09, "H176–Pt91": 3.15, "C118–Pt92": 2.19, "C118–Pt96": 2.0, "C119–Pt92": 2.24, "C119–Pt95": 2.02, "C121–Pt91": 3.39}, "bonded_neighbours_Å": {"Pt91": "9 Pt at 2.72 to 2.81", "Pt92": "C118 2.19, C119 2.24, 9 Pt at 2.72 to 2.98", "Pt95": "C119 2.02, 9 Pt at 2.71 to 2.92", "Pt96": "C118 2.00, 9 Pt at 2.70 to 2.88", "C118": "C119 1.40, C117 1.51, Pt96 2.00, Pt92 2.19", "C119": "C118 1.40, C120 1.51, Pt95 2.02, Pt92 2.24", "C121": "H177 1.09, H129 1.09, H130 1.10, C120 1.52", "H176": "Pt87 1.54", "H177": "C121 1.09"}, "bader_charges_e": {"Pt91": -0.04, "Pt92": 0.08, "Pt95": 0.1, "Pt96": 0.09, "C118": -0.15, "C119": -0.14, "C121": 0.03, "H176": -0.01, "H177": 0.0}, "work_function_eV": 3.56, "dipole_e_Å": 2.1, "other_bonds_since_the_reactants": "Pt87–H176 formed"}, {"state": "the surface after the step", "is": "a minimum", "lengths_Å": {"H176–Pt91": 2.98}, "bonded_neighbours_Å": {"Pt91": "9 Pt at 2.69 to 2.79", "Pt92": "9 Pt at 2.71 to 2.81", "Pt95": "9 Pt at 2.71 to 2.78", "Pt96": "9 Pt at 2.70 to 2.79", "H176": "Pt87 1.55"}, "bader_charges_e": {"Pt91": -0.04, "Pt92": -0.05, "Pt95": -0.05, "Pt96": -0.05, "H176": -0.01}, "work_function_eV": 3.8, "dipole_e_Å": 1.87, "other_bonds_since_the_reactants": "Pt87–H176 formed"}, {"state": "the leaving gas", "is": "a molecule of C₆H₁₀", "lengths_Å": {"H177–C121": 1.09}, "bonded_neighbours_Å": {"C118": "C119 1.21, C117 1.45", "C119": "C118 1.21, C120 1.45", "C121": "H130 1.09, H177 1.09, H129 1.09, C120 1.53", "H177": "C121 1.09"}, "bader_charges_e": {"C118": -0.21, "C119": -0.21, "C121": 0.06, "H177": -0.01}, "homo_lumo_gap_eV": {"r²SCAN+rVV10": 5.87}}], "vibrations_at_its_top": {"method": "r²SCAN+rVV10, harmonic, with imaginary wavenumbers written as negative", "moving_atoms": "C6H11Pt", "zero_point_energy_less_the_reactants_eV": 0.09, "wavenumbers_per_cm": [3767, 3161, 3103, 3091, 3090, 3061, 3012, 3009, 2982, 2970, 1491, 1488, 1481, 1460, 1433, 1414, 1378, 1306, 1287, 1261, 1240, 1147, 1118, 1103, 1081, 1050, 1012, 980, 897, 854, 801, 736, 673, 651, 609, 520, 517, 470, 433, 406, 349, 340, 314, 291, 271, 238, 194, 180, 121, 120, 113, 97, 92, -477]}, "positions_Å": {"saddle 1": "Pt91 1.28 8.86 12.94; Pt92 2.72 11.29 12.87; Pt95 4.09 8.83 12.92; Pt96 5.55 11.30 12.89; C116 5.24 11.69 16.75; C117 4.34 12.18 15.62; C118 4.30 11.22 14.45; C119 3.56 10.04 14.44; C120 2.64 9.57 15.52; C121 1.31 9.04 15.00; H122 4.98 10.68 17.07; H123 5.16 12.35 17.61; H124 6.29 11.68 16.43; H125 4.68 13.15 15.27; H126 3.31 12.31 15.99; H127 3.17 8.79 16.09; H128 2.47 10.39 16.22; H129 0.49 9.70 15.28; H130 1.06 8.06 15.39; H176 0.02 11.44 14.90; H177 0.72 11.69 14.66", "the surface after the step": "Pt87 0.03 11.21 12.91; Pt91 1.38 8.88 12.77; Pt92 2.78 11.22 12.77; Pt95 4.13 8.87 12.78; Pt96 5.49 11.24 12.77; H176 0.25 11.07 14.44"}}], "rates": {"about": "Rates are by transition-state theory, from each named method's energies on r²SCAN+rVV10's structures, with a value for each temperature. The spread is the range of the methods' logarithms. rev-vdW-DF2 and optB88-vdW are close kin, so their agreement shows little. Gases are ideal, with their translation, rigid rotation, symmetry number and spin. Calculated vibrations are r²SCAN+rVV10's harmonic ones, of the whole molecule and of the surface's light atoms that it engages. A small imaginary one counts as real, and any under 50 cm⁻¹ is raised to that. Every site is taken to cover 0.2 nm², to match the calculated one, to ignore its neighbours and to trap each molecule that strikes it while it's empty. Desorption follows from that by detailed balance. “At once” marks a constant over kT/h, about 10¹³ s⁻¹, where this theory fails and no spread is given. A reaction's rate is how fast an unreacted site is converted for good, if that were its only reaction. A layer's group that leaves as a molecule counts as lost only once it's in the gas. The rate includes the wait for a molecule, so it can't exceed the collisions, and methods that all reach that limit may still differ on the barrier. Tunnelling, other conformers and a weakly bound molecule's free gliding are left out, so the spread isn't the whole error. These are single steps on an ideal face, and not rates of growth.", "celsius": [150, 250, 350, 450], "gas_pressure_Pa": 10, "log10_collisions_with_a_site_per_second": [5.3, 5.2, 5.2, 5.1], "the_whole_molecule": {"vibrations": "calculated", "entropy_of_adsorption_J_per_mol_K_at_250_C_and_1_bar": -61, "desorption": {"log10_prefactor_per_second_at_250_C": 12.2, "arrhenius_activation_energy_eV_at_250_C": {"optB88-vdW": 0.01}, "log10_rate_constant_per_second": {"r²SCAN+rVV10": [12.4, 12.4, 12.3, 12.3], "rev-vdW-DF2": [12.3, 12.3, 12.3, 12.2], "optB88-vdW": [12.0, 12.1, 12.1, 12.1], "spread": [0.4, 0.3, 0.2, 0.2]}}, "log10_share_of_sites_taken_if_it_did_not_react": {"r²SCAN+rVV10": [-7.2, -7.2, -7.2, -7.1], "rev-vdW-DF2": [-7.1, -7.1, -7.1, -7.1], "optB88-vdW": [-6.8, -6.9, -6.9, -6.9], "spread": [0.4, 0.3, 0.3, 0.2]}}, "reactions": [{"equation": "C₆H₉* + H₂ → hexyne + H*", "vibrations": "calculated", "over_its_transition_state_from_the_bound_molecule": {"log10_prefactor_per_second_at_250_C": 10.4, "arrhenius_activation_energy_eV_at_250_C": {"r²SCAN+rVV10": 0.55, "rev-vdW-DF2": 0.68, "optB88-vdW": 0.85}, "log10_rate_constant_per_second": {"r²SCAN+rVV10": [3.9, 5.1, 6.0, 6.6], "rev-vdW-DF2": [2.3, 3.9, 4.9, 5.7], "optB88-vdW": [0.3, 2.2, 3.5, 4.5], "spread": [3.6, 2.9, 2.5, 2.1]}}, "log10_reverse_rate_constant_per_second": {"r²SCAN+rVV10": [-1.7, 1.1, 3.0, 4.4], "rev-vdW-DF2": [-1.7, 1.1, 3.0, 4.4], "optB88-vdW": [-3.7, -0.6, 1.6, 3.2], "spread": [2.0, 1.7, 1.4, 1.2]}, "desorption_of_its_by_product": {"log10_prefactor_per_second_at_250_C": 20.4, "arrhenius_activation_energy_eV_at_250_C": {"r²SCAN+rVV10": 2.36, "rev-vdW-DF2": 1.95, "optB88-vdW": 1.93}, "log10_rate_constant_per_second": {"r²SCAN+rVV10": [-7.7, -2.3, 1.3, 3.9], "rev-vdW-DF2": [-2.8, 1.6, 4.6, 6.8], "optB88-vdW": [-2.5, 1.9, 4.9, 7.0], "spread": [5.2, 4.2, 3.6, 3.1]}}, "log10_chance_that_a_colliding_molecule_reacts_before_it_leaves": {"r²SCAN+rVV10": [-14.6, -10.7, -8.0, -6.3], "rev-vdW-DF2": [-11.1, -8.5, -7.4, -6.6], "optB88-vdW": [-11.8, -9.9, -8.6, -7.6], "spread": [3.5, 2.2, 1.2, 1.3]}, "log10_rate_per_site_per_second": {"r²SCAN+rVV10": [-9.3, -5.4, -2.9, -1.2], "rev-vdW-DF2": [-5.9, -3.3, -2.2, -1.4], "optB88-vdW": [-6.5, -4.7, -3.4, -2.5], "spread": [3.4, 2.1, 1.2, 1.3]}}]}, "notes_on_the_results": {"doubts": ["The layer is crowded, in that its weakest molecule gains 1.6 eV less than a lone one in r²SCAN+rVV10. Any one molecule's loss can relieve that, so a fast loss may only thin the layer."]}, "run_times": ["r²SCAN+rVV10 relaxation, with the learned potential PET-MAD choosing the steps, 6 runs (161 to 177 atoms): 338 to 1,091 s each on 16 vCPUs (AMD EPYC, Intel Xeon).", "r²SCAN+rVV10 single point, with a search for lower electronic states, 11 runs (161 to 177 atoms): 2,103 to 7,433 s each on 16 vCPUs (AMD EPYC, Intel Xeon).", "r²SCAN+rVV10 relaxation of a molecule in the DFT code, with the learned potential PET-MAD choosing the steps, 2 runs (2 to 16 atoms): 11 to 69 s each on 8 vCPUs (AMD EPYC, Intel Xeon).", "r²SCAN+rVV10 single point of a molecule in the DFT code, with a search for lower electronic states, 2 runs (2 to 16 atoms): 14 to 72 s each on 8 vCPUs (AMD EPYC, Intel Xeon).", "search for the step's paths with the learned potential PET-MAD and D3(BJ) (177 atoms): 5,606 s on 32 vCPUs (AMD EPYC).", "r²SCAN+rVV10 search for saddles and their ends in the DFT code, with the learned potential PET-MAD choosing the steps, 3 runs (177 atoms): 14,383 to 26,290 s each on 16 vCPUs (Intel Xeon).", "anneals by molecular dynamics, and relaxations with a learned potential, and not DFT (161 atoms): 50 s on one shared H100.", "rev-vdW-DF2 single point of a molecule in the DFT code, with a search for lower electronic states, 2 runs (2 to 16 atoms): 11 to 57 s each on 8 vCPUs (AMD EPYC, Intel Xeon).", "optB88-vdW single point of a molecule in the DFT code, with a search for lower electronic states, 2 runs (2 to 16 atoms): 9 to 58 s each on 8 vCPUs (AMD EPYC, Intel Xeon).", "RPBE single point of a molecule in the DFT code, with a search for lower electronic states, 2 runs (2 to 16 atoms): 6 to 30 s each on 8 vCPUs (AMD EPYC, Intel Xeon).", "rev-vdW-DF2 single point, with a search for lower electronic states (175 atoms): 1,846 s on 16 vCPUs (Intel Xeon).", "optB88-vdW single point, with a search for lower electronic states (175 atoms): 3,070 s on 16 vCPUs (Intel Xeon).", "RPBE single point, with a search for lower electronic states (175 atoms): 2,708 s on 16 vCPUs (Intel Xeon).", "rev-vdW-DF2 single points on 6 structures in the DFT code, with a search for lower electronic states (177 atoms): 11,667 s on 16 vCPUs (Intel Xeon).", "optB88-vdW single points on 6 structures in the DFT code, with a search for lower electronic states (177 atoms): 9,693 s on 16 vCPUs (Intel Xeon).", "RPBE single points on 6 structures in the DFT code, with a search for lower electronic states (177 atoms): 14,382 s on 16 vCPUs (Intel Xeon).", "r²SCAN+rVV10 force constants by finite differences in the DFT code, 10 runs (161 to 177 atoms): 1,588 to 13,265 s each on 16 vCPUs (Intel Xeon).", "r²SCAN+rVV10 force constants by finite differences in the DFT code, 2 runs (2 to 16 atoms): 23 to 571 s each on 8 vCPUs (AMD EPYC)."]}